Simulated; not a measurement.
{"formula": "W2FeB2", "space_group": "P4/mbm", "property": "vacancy", "of": {"defect": "Fe vacancy", "charge": 0}, "method": {"name": "r²SCAN supercell, relaxed in a fixed cell", "program": "dft", "known_error": "In 25 pure metals the vacancy's energy was 0.3 eV from the measured one on average and up to 1.1 eV off; no alloy or metallic compound was checked, and of magnetic compounds only two oxides, whose O vacancies were 0.3 and 0.9 eV too high."}, "notes": ["It is in an antiferromagnetic supercell of 80 atoms that repeats every 10.3 Å.", "In the compound the chemical potential of Fe is at most its element's, and wherever it is lower, the vacancy costs less by as much.", "The values leave out spin–orbit coupling.", "The remaining notes are on the crystal's structure and ground state.", "r²SCAN can give a metal moments that are too large, or that the real one lacks, and can choose the wrong order."], "values": {"formation_energy_with_its_atom_put_in_its_element_eV": 1.8, "the_same_with_no_atom_moved_eV": 1.9, "element_as": "ferromagnetic bcc Fe (space group Im-3m)", "change_of_net_moment_muB": 2.7}, "structure": {"cell": {"a": 5.785, "c": 3.143}, "sites": [["W", "4g", 0.1781, 0.6781, 0], ["Fe", "2b", 0, 0, 0.5], ["B", "4h", 0.3883, 0.8883, 0.5]], "relaxed_in": "r²SCAN", "starting_structure": "a calculated one from the Materials Project"}, "ground_state": {"method": "r²SCAN", "program": "dft", "energy_above_hull_meV_per_atom": 0, "magnetic_order": "antiferromagnetic"}, "notes_on_the_results": {"notes": ["Relaxing moves the nearest atoms: 4 B by 0.03 Å inwards; 8 W by 0.03 Å inwards.", "A learned potential (PET-OMat) gave DFT its first guess, and found no other low minimum by pushing the atoms around this vacancy."]}, "run_times": {"this_property": ["The learned potential PET-OMat, relaxations of a supercell with a vacancy (79 atoms, 1 defect position): 45 s on 16 vCPUs (AMD EPYC).", "r²SCAN relaxation in a fixed cell, 2 runs (3×3×3 k-mesh, spin-polarised): 55 s (80 atoms, 4 steps) and 60 s (79 atoms, 5 steps) on 16 vCPUs (AMD EPYC).", "r²SCAN single point, 3 runs (spin-polarised): from 30 s (20 atoms, 768 k-points) to 2.9 min (79 atoms, 192 k-points) on 16 vCPUs (AMD EPYC), summing to 4.1 min.", "r²SCAN single point (20 atoms, 108 k-points, spin-polarised): 20 s on 4 vCPUs (AMD EPYC).", "Together these used 1.8 vCPU-hours.", "Its runs, timed or not, include those on the perfect crystal, but not any shared ones behind its element's energy."]}}